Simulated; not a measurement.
{"formula": "LiNbO3", "space_group": "R3c", "property": "the elastic constants, and the bulk, shear and Young's moduli, in a hybrid", "method": {"name": "small strains in a hybrid, starting from the crystal as relaxed in PBE0", "program": "dft", "run_in": "PBE0", "as_run": ["The DFT code strained the relaxed crystal in PBE0. Its stresses are corrected for a coarse k-mesh by runs of r²SCAN."], "in_general": "The crystal is strained slightly along each independent direction, in the hybrid that relaxed it and its own magnetic order. Each cell's atoms are relaxed on a coarse k-mesh, and r²SCAN's change of stress on a fine one corrects for that, except in a magnetic or correlated insulator, or where a strain nearly closes r²SCAN's gap. The moduli are Hill's means at 0 K. The DFT code relaxes the crystal and each strained cell's atoms, and gives the stresses. Our own scripts combine them and fit the constants."}, "notes": ["The DFT code strained the relaxed crystal in PBE0. Its stresses are corrected for a coarse k-mesh by runs of r²SCAN."], "structure": {"cell": {"a": 5.132, "c": 13.843}, "sites": [["Li", "6a", 0, 0, 0], ["Nb", "6a", 0, 0, 0.2186], ["O", "18b", 0.0476, 0.3427, 0.2815]], "relaxed_in": "PBE0", "starting_structure": "a measured one from the Crystallography Open Database"}, "values": {"bulk_modulus_in_GPa": 116, "shear_modulus_in_GPa": 66, "Young's_modulus_in_GPa": 166}, "notes_on_the_results": {"notes": ["Elastic constants in GPa (atoms relaxed under strains of about 1%, x along a and y in the plane of a and b): C₁₁ = 207, C₁₂ = 61.0, C₁₃ = 66.4, C₃₃ = 243, C₄₄ = 56.0, C₁₄ = 12.8.", "A polycrystal, by Hill's mean: bulk modulus 116 GPa, shear modulus 65.9 GPa, Young's modulus 166 GPa, Poisson's ratio 0.26.", "Held at the hybrid's lattice and not its own, and with its atoms relaxed, r²SCAN gives a bulk modulus of 120 GPa and a shear modulus of 68.4 GPa."]}, "run_times": {"this_calculation": ["r²SCAN relaxation in a fixed cell for the elastic constants (10 atoms, 6×6×6 k-mesh, 6 steps): 26 s on 4 vCPUs (AMD EPYC).", "r²SCAN relaxation in a fixed cell for the elastic constants, 4 runs (10 atoms, 6×6×6 k-mesh): from 27 s (11 steps) to 49 s (9 steps) on 16 vCPUs, summing to 2.7 min.", "PBE0 relaxation in a fixed cell for the elastic constants, 4 runs (10 atoms, 3×3×3 k-mesh): from 45 s (6 steps) to 4.2 min (7 steps) on 16 vCPUs, summing to 8.5 min.", "r²SCAN single point for the elastic constants, 8 runs (10 atoms): from 5 s (3×3×3 k-mesh) to 16 s (6×6×6 k-mesh) on 4 vCPUs (AMD EPYC), summing to 81 s.", "Together these used 3.1 vCPU-hours."]}}